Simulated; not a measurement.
{"formula": "HfNb2Al4", "space_group": "I4/mmm", "property": "orbital make-up of the electronic states", "method": {"name": "r²SCAN, with Löwdin's projections of the states", "program": "our DFT code", "known_error": "In our tests on 61 crystals, our DFT code and VASP agreed within 0.05 eV on a centre and 1 point on a share nine times in ten, but another choice of orbitals often changes a share by 10 to 60% of itself, and typically moves a centre by 0.1 eV, or by 0.3 for an early metal's d and 0.7 for a metal's p."}, "notes": ["Our DFT code projects the states on free atoms' orbitals, made orthogonal by Löwdin's method, and our own script averages over energy, so counts and shares are approximate.", "A shell's centre is the mean energy of the middle 80% of its filled states, over all its element's atoms, and its marks are the means around their 10% and 90% points. Its count includes its share of the bonds, so a formally empty shell has one too.", "Energies are from the Fermi level, and states are counted down to −17 eV. A shell may have gaps between its marks, so its centre is a mean and needn't be a level. Weight in a distant band can pull a mark far out, and the centre too.", "Densities of states are of both spins, and are converged to about 5%, except beside narrow peaks and in dips. Those at the Fermi level are averaged over about 0.1 eV, so beside a steep edge they take in its tail.", "The rest of the states lies in shells that aren't named, such as most elements' outer s, or in no orbital, as between the atoms. Most metals' empty p shells aren't projected on, so their neighbours' counts and shares take in part of that weight.", "These states are calculated without spin–orbit coupling, which would split Hf 5d."], "values": {"filled_shells": {"Hf 5d": {"electrons_per_atom": 3.0, "centre_eV": -1.94, "lower_mark_eV": -5.5, "upper_mark_eV": -0.5}, "Nb 4d": {"electrons_per_atom": 4.5, "centre_eV": -2.23, "lower_mark_eV": -5.0, "upper_mark_eV": -0.7}, "Al 3p": {"electrons_per_atom": 2.2, "centre_eV": -3.17, "lower_mark_eV": -6.8, "upper_mark_eV": -1.0}}, "states_at_the_fermi_level_per_eV_per_atom": 0.23, "mean_states_per_eV_per_atom_in_ranges_from_the_fermi_level": {"−1.5 to 0 eV": 0.65, "−0.3 to 0 eV": 0.23, "0 to 0.3 eV": 0.48, "0 to 1.5 eV": 0.47}, "shares_at_the_fermi_level_percent": {"Nb 4d": 50, "Hf 5d": 27, "Al 3p": 14, "the rest": 8}, "states_at_the_fermi_level_per_eV_per_atom_of_its_element": {"Hf 5d": 0.44, "Nb 4d": 0.41, "Al 3p": 0.059}}, "structure": {"cell": {"a": 6.706, "c": 5.411}, "sites": [["Hf", "2a", 0, 0, 0], ["Nb", "4d", 0, 0.5, 0.25], ["Al", "8h", 0.3049, 0.3049, 0]], "relaxed_in": "r²SCAN", "starting_structure": "a calculated one from the Alexandria database"}, "ground_state": {"method": "r²SCAN", "program": "our DFT code", "energy_above_hull_meV_per_atom": 52, "magnetic_order": "none"}, "notes_on_the_results": {"notes": ["Within 1.5 eV of the Fermi level the density of states, per eV and atom and averaged over about 0.1 eV, is highest (1.05) at −1.00 eV. It stays above half of that from −2.78 to −0.53 eV, which reaches beyond those 1.5 eV. Within 1.5 eV of the Fermi level it is lowest (0.19) at −0.05 eV."]}, "run_times": {"this_property": ["Our DFT code, r²SCAN single point with density of states (7 atoms, 9×9×9 k-mesh, 16×16×16 k-mesh for the density of states): 14 s on 16 vCPUs (AMD EPYC)."]}}